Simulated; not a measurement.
{"formula": "LaInGe", "space_group": "Cmcm", "property": "orbital make-up of the electronic states", "method": {"name": "r²SCAN, with Löwdin's projections of the states", "program": "our DFT code", "known_error": "In our tests on 61 crystals, our DFT code and VASP agreed within 0.05 eV on a centre and 1 point on a share nine times in ten, but another choice of orbitals often changes a share by 10 to 60% of itself, and typically moves a centre by 0.1 eV, or by 0.3 for an early metal's d and 0.7 for a metal's p."}, "notes": ["Our DFT code projects the states on free atoms' orbitals, made orthogonal by Löwdin's method, and our own script averages over energy, so counts and shares are approximate.", "A shell's centre is the mean energy of the middle 80% of its filled states, over all its element's atoms, and its marks are the means around their 10% and 90% points. Its count includes its share of the bonds, so a formally empty shell has one too.", "Energies are from the Fermi level, and states are counted down to −12 eV, or −17 for La 5d, In 5s, In 5p, Ge 4s and Ge 4p. A shell may have gaps between its marks, so its centre is a mean and needn't be a level. Weight in a distant band can pull a mark far out, and the centre too.", "Densities of states are of both spins, and are converged to about 5%, except beside narrow peaks and in dips. Those at the Fermi level are averaged over about 0.1 eV, so beside a steep edge they take in its tail.", "The rest of the states lies in shells that aren't named, such as most elements' outer s, or in no orbital, as between the atoms. Most metals' empty p shells aren't projected on, so their neighbours' counts and shares take in part of that weight.", "The d shell of La is wide enough to take in part of the neighbours' states, so its weight in the filled states and at the Fermi level can be too high.", "The f shell of La is empty in the free atom, so its count is mixed in from other states, and its weight in the filled states and at the Fermi level depends much on the projection.", "These states are calculated without spin–orbit coupling, which would split In 5p."], "structure": {"cell": {"a": 4.499, "b": 11.034, "c": 6.239}, "sites": [["La", "4c", 0, 0.3153, 0.25], ["In", "4a", 0, 0, 0], ["Ge", "4c", 0, 0.6148, 0.25]], "relaxed_in": "r²SCAN", "starting_structure": "a calculated one from the Alexandria database"}, "values": {"filled_shells": {"La 5d": {"electrons_per_atom": 2.2, "centre_eV": -2.07, "lower_mark_eV": -6.9, "upper_mark_eV": -0.4}, "La 4f": {"electrons_per_atom": 0.2, "centre_eV": -1.29, "lower_mark_eV": -4.5, "upper_mark_eV": -0.2}, "In 5s": {"electrons_per_atom": 1.1, "centre_eV": -5.28, "lower_mark_eV": -8.8, "upper_mark_eV": -1.7}, "In 5p": {"electrons_per_atom": 1.8, "centre_eV": -2.96, "lower_mark_eV": -8.5, "upper_mark_eV": -0.8}, "Ge 4s": {"electrons_per_atom": 1.4, "centre_eV": -8.0, "lower_mark_eV": -9.3, "upper_mark_eV": -4.2}, "Ge 4p": {"electrons_per_atom": 2.8, "centre_eV": -2.08, "lower_mark_eV": -5.3, "upper_mark_eV": -0.5}}, "states_at_the_fermi_level_per_eV_per_atom": 0.36, "mean_states_per_eV_per_atom_in_ranges_from_the_fermi_level": {"−1.5 to 0 eV": 0.7, "−0.3 to 0 eV": 0.42, "0 to 0.3 eV": 0.3, "0 to 1.5 eV": 0.49}, "shares_at_the_fermi_level_percent": {"Ge 4p": 38, "La 5d": 32, "In 5p": 10, "La 4f": 8, "In 5s": 6, "Ge 4s": 2, "the rest": 4}, "states_at_the_fermi_level_per_eV_per_atom_of_its_element": {"La 5d": 0.35, "La 4f": 0.088, "In 5s": 0.059, "In 5p": 0.11, "Ge 4s": 0.02, "Ge 4p": 0.4}}, "ground_state": {"method": "r²SCAN", "program": "our DFT code", "energy_above_hull_meV_per_atom": 46, "magnetic_order": "none"}, "notes_on_the_results": {"notes": ["Within 1.5 eV of the Fermi level the density of states, per eV and atom and averaged over about 0.1 eV, is highest (1.02) at −1.35 eV. It stays above half of that from −1.78 to −0.28 eV, which reaches beyond those 1.5 eV. Within 1.5 eV of the Fermi level it is lowest (0.29) at +0.20 eV."]}, "run_times": {"this_property": ["Our DFT code, r²SCAN single point with density of states (6 atoms, 486 k-points, 2,816-point k-mesh for the density of states): 24 s on 16 vCPUs (AMD EPYC)."]}}